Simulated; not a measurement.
{"material": "amorphous SiO₂/largely crystalline HfO₂ with an oxide layer of 75% W and 25% Mo", "family": "dipole layers between amorphous silica and largely crystalline hafnia", "design": {"dopant": "W", "codopant": "Mo", "share": 25}, "added_cations_1e14_per_cm2": {"Mo": 1.81, "W": 5.44}, "method": "Learned potentials made this structure. NEP89 quenched the two films, and PET-MAD relaxed them, and then, with every mass set to 25 u, melted the middle of the stack at 5000 K, held it at 3200 K for 4.5 ps, cooled it to 1400 K in 9 ps and then to 100 K, and relaxed it. r²SCAN at 500 eV (PAW, Γ point, dipole correction) then relaxed it for up to 12 steps, towards 0.12 eV/Å. Atoms tagged 0 stayed where the potentials put them, and those tagged 2 moved as one body. The undoped stacks' and crystalline oxides' values were calculated beforehand in the DFT code, with the same PAW files. A threshold shift is the vacuum step of a blank, which is the same stack with a layer of HfO₂, less this stack's.", "check_against_measurements": "This method missed its check: for six elements, differences between mean shifts were 0.32 V off, where 0.25 was allowed and predicting no change gives 0.44. That supports a large change's direction, and not its size. The other quantities are unchecked. No measured shift was compared for Mo. No measured shift was compared for W.", "limits": "There is no silicon channel, gate metal or fixed charge, and the layer was put at the interface by hand. The potentials have no explicit long-range electrostatics. PET-MAD's energies favour large dipoles more than r²SCAN's do, so it probably exaggerates differences between layers. The slab's free faces can set its gap. The melt's height is fixed by an assumed volume for each oxide, which the added thickness mostly repeats.", "note": "This is one small glass. Its step scatters from glass to glass by 0.6 to 1.2 V, depending on the layer, so only the mean of many is a prediction. A state's shares are as the DFT code divides it among the atoms, and another division would give other shares.", "zero_of_the_shifts": "The blank only adds HfO₂ to HfO₂, which should shift nothing, yet its vacuum step lies 0.26 ± 0.05 V from that of the stack with no layer, for an unknown cause. So the zero of these shifts is unsure by about that much, and those from the blank were mostly more negative than the measured ones. This layer's mean shift is negative from the blank and positive from the stack with no layer, so the calculation doesn't show which way it moves a threshold.", "threshold_shift_of_all_cells_V": {"mean": -0.197, "standard_error": 0.074, "cells": 125, "mean_from_the_stack_with_no_layer": 0.069}, "r2SCAN": {"vacuum_step_hafnia_less_silica_eV": 0.457, "slab_gap_eV": 0.585, "highest_filled_state_shares": {"O": 0.96, "Si": 0.0, "Hf": 0.04, "W": 0.0, "Mo": 0.0}, "lowest_empty_state_shares": {"O": 0.36, "Si": 0.03, "Hf": 0.0, "W": 0.0, "Mo": 0.61}, "threshold_shift_V": -1.874, "largest_force_left_eV_per_angstrom": 0.253, "dopants": {"Mo": {"effective_coordination_number": 3.94, "oxygen_bond_angstrom": 1.789, "share_of_its_oxygens_on_Si": 0.44, "share_of_its_oxygens_on_Hf": 0.33}, "W": {"effective_coordination_number": 4.42, "oxygen_bond_angstrom": 1.824, "share_of_its_oxygens_on_Si": 0.18, "share_of_its_oxygens_on_Hf": 0.75}}, "Si_O_Si_bridges": 40, "oxygens_on_one_Si": 16, "O_O_bonds": 0}, "structure_from_the_learned_potentials": {"cell_angstrom": [10.5, 10.5, 31.0], "elements": "O O O O O O Si O O O O O Si Si O O Si O O Si O O Si Si O O O Si O Si Si O O O O O Si O O O Si O O Si Si Si O Si Si Si Si Si O O Si Si O O O O O Si O O Si O O O O O O O Hf O Hf Hf O Hf Hf Hf O Hf O O O O O O O Hf Hf O Hf Hf O O O O Hf O O O Hf O O O O Hf O O O O O Hf O O O Hf Hf Hf O Hf O O O Hf Hf O O O O O O O O O O Hf Hf O O O Hf O O O O O O W W Mo O O O O O O O W W O O O W O O O O O O Mo W O O O", "tags": "11011101000011110100001111110101011001101010001011111001111110011000000121112121222212212121211121221121211211122111211112222122112212222121112211111111111111111111111111111111", "positions_angstrom": [[7.552, 2.328, 9.256], [1.673, 1.127, 12.667], [5.738, 10.232, 6.412], [10.468, 3.243, 17.513], [7.348, 6.105, 19.82], [2.246, 1.971, 9.535], [6.43, 6.566, 7.641], [0.179, 7.62, 12.247], [1.25, 0.537, 7.526], [0.655, 1.933, 5.405], [3.642, 8.702, 6.851], [6.142, 5.999, 9.162], [4.143, 5.6, 12.776], [5.226, 6.94, 10.124], [10.039, 1.389, 9.23], [3.11, 2.518, 14.462], [0.728, 7.141, 8.042], [3.311, 0.066, 10.806], [9.621, 7.134, 5.495], [8.644, 1.46, 8.38], [10.139, 5.967, 7.799], [3.02, 0.403, 5.733], [2.586, 0.489, 16.664], [7.055, 3.246, 13.027], [9.399, 7.45, 19.045], [4.76, 1.408, 12.807], [8.93, 8.37, 10.542], [8.324, 5.926, 13.821], [0.461, 9.756, 5.3], [4.365, 2.805, 13.528], [0.999, 1.764, 8.562], [4.525, 6.193, 11.347], [2.16, 6.698, 7.389], [0.817, 7.443, 9.648], [3.912, 4.025, 12.56], [4.944, 6.432, 6.926], [1.363, 0.512, 5.909], [6.588, 3.248, 11.492], [6.495, 0.613, 11.062], [7.773, 0.113, 8.154], [3.654, 1.154, 9.633], [8.379, 9.39, 5.983], [3.808, 6.8, 15.952], [7.14, 9.61, 7.04], [4.124, 10.233, 6.79], [3.674, 7.267, 7.562], [2.655, 6.245, 13.177], [10.28, 2.947, 6.39], [0.028, 8.333, 10.738], [7.69, 8.137, 11.594], [2.036, 10.353, 11.773], [6.4, 2.089, 10.367], [8.057, 4.43, 13.281], [0.056, 8.493, 7.446], [9.87, 8.713, 5.994], [1.696, 1.74, 14.192], [7.813, 1.815, 13.322], [0.765, 9.769, 10.934], [6.221, 4.121, 21.142], [8.005, 6.877, 12.552], [8.631, 3.061, 20.015], [9.252, 5.818, 6.443], [8.962, 2.128, 6.928], [6.31, 7.994, 10.745], [1.312, 2.877, 18.387], [9.746, 4.379, 5.799], [3.961, 7.389, 9.157], [6.796, 8.162, 7.704], [7.65, 5.815, 6.848], [4.055, 0.388, 8.284], [0.745, 3.134, 7.706], [4.852, 2.202, 9.882], [5.232, 6.674, 24.17], [9.222, 0.763, 18.636], [2.866, 8.95, 19.114], [5.668, 7.439, 19.507], [5.231, 2.79, 25.643], [2.649, 5.898, 20.394], [3.482, 4.086, 25.273], [2.537, 5.624, 16.971], [1.732, 2.791, 25.646], [6.983, 9.338, 25.271], [10.482, 0.308, 23.885], [6.982, 2.837, 23.689], [5.16, 6.009, 13.931], [5.234, 8.043, 25.641], [5.232, 10.483, 25.695], [5.805, 6.605, 21.891], [3.48, 2.836, 23.688], [0.043, 8.069, 21.557], [3.482, 9.337, 25.271], [2.338, 6.865, 18.593], [6.98, 4.087, 25.273], [7.124, 2.43, 21.535], [4.634, 5.42, 19.406], [1.523, 6.699, 21.838], [3.482, 0.309, 23.881], [5.244, 1.665, 22.021], [8.73, 6.673, 24.171], [10.485, 8.087, 23.684], [2.265, 4.212, 18.531], [8.745, 6.85, 22.005], [10.482, 9.334, 25.272], [6.505, 3.385, 18.236], [3.483, 5.559, 23.884], [9.337, 9.698, 20.756], [1.528, 1.744, 22.047], [1.731, 6.673, 24.169], [5.835, 8.516, 15.509], [1.115, 9.61, 22.135], [0.096, 5.069, 20.055], [8.732, 8.042, 25.642], [8.731, 10.484, 25.7], [3.408, 2.231, 21.388], [7.482, 9.387, 17.904], [4.203, 0.617, 16.538], [10.483, 2.834, 23.691], [5.833, 10.07, 16.831], [0.86, 0.254, 20.631], [8.477, 2.607, 18.118], [1.008, 8.838, 19.814], [5.233, 1.424, 24.17], [3.483, 8.086, 23.686], [1.732, 5.232, 25.696], [5.231, 5.233, 25.698], [10.442, 4.26, 15.526], [1.732, 1.423, 24.173], [8.733, 2.792, 25.646], [2.899, 4.114, 21.216], [2.816, 0.278, 20.149], [8.728, 5.233, 25.699], [6.98, 5.559, 23.883], [6.87, 8.787, 20.33], [6.985, 8.088, 23.685], [1.731, 8.041, 25.64], [6.984, 0.311, 23.883], [1.733, 10.482, 25.698], [10.165, 3.221, 21.512], [10.481, 4.087, 25.275], [8.621, 2.966, 15.799], [2.086, 1.751, 17.56], [8.985, 1.646, 22.036], [8.734, 1.424, 24.174], [10.48, 5.559, 23.885], [4.887, 8.953, 18.308], [3.885, 7.626, 20.422], [6.972, 0.961, 19.981], [1.794, 0.514, 15.24], [8.509, 4.877, 17.846], [5.633, 6.78, 15.704], [6.065, 0.001, 12.831], [8.056, 1.345, 15.187], [1.122, 7.899, 15.064], [7.368, 6.247, 15.1], [6.422, 0.267, 14.705], [2.246, 9.604, 17.364], [5.822, 3.28, 14.119], [6.001, 6.578, 17.435], [1.799, 4.709, 15.426], [7.288, 5.653, 21.526], [4.84, 3.857, 18.51], [2.35, 9.103, 12.853], [7.608, 9.412, 12.598], [9.842, 5.812, 14.36], [9.804, 5.825, 18.588], [8.557, 4.296, 22.141], [9.29, 0.223, 15.246], [4.193, 2.474, 19.418], [0.419, 2.678, 14.398], [0.783, 2.361, 19.834], [4.96, 9.224, 12.812], [1.529, 7.618, 13.472], [7.994, 10.051, 19.534], [4.236, 4.248, 16.87], [7.168, 1.229, 16.856], [0.383, 5.885, 17.12]]}, "structure_after_r2SCAN": {"cell_angstrom": [10.5, 10.5, 31.0], "elements": "O O O O O O Si O O O O O Si Si O O Si O O Si O O Si Si O O O Si O Si Si O O O O O Si O O O Si O O Si Si Si O Si Si Si Si Si O O Si Si O O O O O Si O O Si O O O O O O O Hf O Hf Hf O Hf Hf Hf O Hf O O O O O O O Hf Hf O Hf Hf O O O O Hf O O O Hf O O O O Hf O O O O O Hf O O O Hf Hf Hf O Hf O O O Hf Hf O O O O O O O O O O Hf Hf O O O Hf O O O O O O W W Mo O O O O O O O W W O O O W O O O O O O Mo W O O O", "tags": "11011101000011110100001111110101011001101010001011111001111110011000000121112121222212212121211121221121211211122111211112222122112212222121112211111111111111111111111111111111", "positions_angstrom": [[7.557, 2.338, 9.239], [1.828, 0.97, 12.726], [5.738, 10.232, 6.412], [10.697, 3.131, 17.43], [7.581, 6.093, 19.826], [2.266, 1.939, 9.526], [6.43, 6.566, 7.641], [0.149, 7.62, 12.182], [1.25, 0.537, 7.526], [0.655, 1.933, 5.405], [3.642, 8.702, 6.851], [6.142, 5.999, 9.162], [4.259, 5.61, 12.8], [5.229, 6.944, 10.125], [10.04, 1.386, 9.22], [3.306, 2.431, 14.455], [0.728, 7.141, 8.042], [3.359, -0.003, 10.807], [9.621, 7.134, 5.495], [8.644, 1.46, 8.38], [10.139, 5.967, 7.799], [3.02, 0.403, 5.733], [2.75, 0.445, 16.714], [7.232, 3.234, 13.029], [9.386, 7.641, 18.518], [4.975, 1.439, 12.791], [8.957, 8.411, 10.443], [8.589, 5.909, 13.66], [0.461, 9.756, 5.3], [4.554, 2.803, 13.546], [0.999, 1.764, 8.562], [4.519, 6.203, 11.337], [2.16, 6.698, 7.389], [0.84, 7.441, 9.633], [4.068, 4.024, 12.6], [4.944, 6.432, 6.926], [1.363, 0.512, 5.909], [6.714, 3.248, 11.506], [6.66, 0.595, 11.078], [7.773, 0.113, 8.154], [3.676, 1.118, 9.664], [8.379, 9.39, 5.983], [4.125, 6.58, 15.932], [7.14, 9.61, 7.04], [4.124, 10.233, 6.79], [3.674, 7.267, 7.562], [2.762, 6.184, 13.257], [10.28, 2.947, 6.39], [0.05, 8.349, 10.714], [7.756, 8.094, 11.518], [2.108, 10.198, 11.797], [6.463, 2.064, 10.408], [8.322, 4.366, 13.262], [0.056, 8.493, 7.446], [9.87, 8.713, 5.994], [1.883, 1.666, 14.208], [7.935, 1.783, 13.324], [0.806, 9.775, 10.897], [6.462, 4.023, 20.991], [8.137, 6.767, 12.367], [8.921, 3.032, 20.058], [9.252, 5.818, 6.443], [8.962, 2.128, 6.928], [6.334, 7.983, 10.733], [1.488, 2.823, 18.408], [9.746, 4.379, 5.799], [3.961, 7.389, 9.157], [6.796, 8.162, 7.704], [7.65, 5.815, 6.848], [4.055, 0.388, 8.284], [0.745, 3.134, 7.706], [4.897, 2.138, 9.948], [5.402, 6.553, 24.229], [9.462, 0.7, 18.738], [3.041, 8.867, 19.123], [5.814, 7.352, 19.54], [5.401, 2.669, 25.702], [2.687, 5.821, 20.364], [3.651, 3.965, 25.332], [2.803, 5.5, 16.988], [1.902, 2.669, 25.704], [7.153, 9.216, 25.33], [10.652, 0.186, 23.944], [7.152, 2.715, 23.748], [5.402, 6.033, 13.829], [5.404, 7.921, 25.7], [5.401, 10.361, 25.754], [5.996, 6.464, 21.888], [3.65, 2.714, 23.747], [0.274, 7.934, 21.651], [3.652, 9.215, 25.33], [2.601, 6.829, 18.485], [7.149, 3.965, 25.332], [7.273, 2.356, 21.61], [4.801, 5.382, 19.418], [1.769, 6.61, 21.97], [3.652, 0.187, 23.94], [5.401, 1.629, 22.064], [8.9, 6.551, 24.23], [10.655, 7.966, 23.744], [2.339, 4.205, 18.578], [8.933, 6.74, 22.035], [10.652, 9.213, 25.331], [6.818, 3.32, 18.277], [3.653, 5.438, 23.943], [9.514, 9.504, 20.763], [1.66, 1.652, 22.075], [1.901, 6.551, 24.228], [6.037, 8.443, 15.524], [1.267, 9.544, 22.153], [0.428, 5.622, 19.942], [8.902, 7.92, 25.701], [8.901, 10.362, 25.759], [3.542, 2.185, 21.458], [7.612, 9.454, 17.912], [4.364, 0.541, 16.546], [10.653, 2.713, 23.75], [5.989, 10.004, 16.827], [0.995, 0.135, 20.622], [8.772, 2.576, 18.209], [1.195, 8.649, 19.862], [5.403, 1.302, 24.229], [3.653, 7.964, 23.745], [1.901, 5.111, 25.755], [5.401, 5.111, 25.757], [10.675, 4.227, 15.475], [1.902, 1.301, 24.232], [8.903, 2.67, 25.705], [3.021, 4.062, 21.224], [2.946, 0.198, 20.144], [8.898, 5.111, 25.758], [7.15, 5.437, 23.942], [7.014, 8.729, 20.326], [7.155, 7.966, 23.744], [1.901, 7.919, 25.699], [7.154, 0.189, 23.942], [1.903, 10.36, 25.757], [10.336, 3.036, 21.644], [10.651, 3.965, 25.334], [8.804, 3.009, 15.728], [2.329, 1.714, 17.635], [9.156, 1.512, 22.068], [8.904, 1.302, 24.233], [10.649, 5.437, 23.944], [5.058, 8.819, 18.284], [4.025, 7.538, 20.424], [7.205, 0.897, 20.076], [1.928, 0.501, 15.313], [8.854, 4.826, 17.896], [5.934, 6.693, 15.662], [6.211, -0.025, 12.865], [8.195, 1.388, 15.222], [1.223, 7.942, 15.041], [7.7, 6.258, 14.978], [6.571, 0.222, 14.707], [2.383, 9.565, 17.403], [6.01, 3.307, 14.141], [6.31, 6.431, 17.372], [2.042, 4.58, 15.43], [7.504, 5.573, 21.515], [5.161, 3.785, 18.637], [2.332, 8.861, 12.752], [7.69, 9.307, 12.593], [10.187, 5.854, 14.101], [10.037, 6.05, 18.4], [8.73, 4.181, 22.191], [9.442, 0.276, 15.247], [4.423, 2.437, 19.515], [0.63, 2.657, 14.348], [0.959, 2.343, 19.866], [5.021, 9.275, 12.838], [1.445, 7.405, 13.482], [8.179, 9.968, 19.571], [4.436, 4.043, 17.03], [7.327, 1.217, 16.848], [0.616, 5.908, 16.92]]}, "run_times": ["melt and quench of 2 cells with the learned potential PET-MAD, 64 runs (176 atoms): 2,081 to 5,469 s each on 4 vCPUs (AMD EPYC, Intel Xeon).", "r²SCAN relaxation, 127 runs (176 atoms): 154 to 815 s each on 16 vCPUs (AMD EPYC, Intel Xeon).", "HSE06 single point, 4 runs (176 atoms): 682 to 804 s each on 16 vCPUs (AMD EPYC, Intel Xeon)."]}